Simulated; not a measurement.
{"formula": "ZrCo3B", "space_group": "Pm-3m", "property": "a calculation that gave no result", "of": {"calculation": "magnetocrystalline anisotropy", "settings": {"functional": "r2SCAN", "self-consistent": false}}, "method": {"name": "magnetocrystalline anisotropy, for the crystal as relaxed in r²SCAN", "program": "dft"}, "notes": ["The remaining notes are on the crystal's structure and ground state.", "r²SCAN puts the magnetic metals Cr, Fe and Co too low in energy beside many of their compounds, so one that has been made can seem unstable, most of all where that element is among its competing phases.", "r²SCAN can give a metal moments that are too large, or that the real one lacks, and can choose the wrong order."], "caution": "The crystal's structure or ground state is in some doubt; see the notes after the results.", "structure": {"cell": {"a": 3.863}, "sites": [["Zr", "1a", 0, 0, 0], ["Co", "3c", 0, 0.5, 0.5], ["B", "1b", 0.5, 0.5, 0.5]], "relaxed_in": "r²SCAN", "starting_structure": "a calculated one from the Alexandria database"}, "ground_state": {"method": "r²SCAN", "program": "dft", "energy_above_hull_meV_per_atom": 140, "magnetic_order": "antiferromagnetic"}, "notes_on_the_results": {"notes": ["The anisotropy is not settled, since the spins' response to spin–orbit coupling comes out unstable. An unstable response may be the method's fault, or the calculated collinear order may be no minimum.", "The remaining notes are on the crystal's structure and ground state.", "In its magnetic order, a distortion strains the crystal by up to 2.4%, which is averaged out in the structure that is given."]}, "run_times": {"this_calculation": ["r²SCAN single point with force-theorem magnetic anisotropy, stopped by an error, 3 runs (10 atoms, 7×7×7 k-mesh, spin-polarised): 20 to 33 s each on 16 vCPUs, summing to 81 s."]}}